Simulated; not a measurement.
{"formula": "Ba(OH)I·4H2O", "space_group": "P-1", "property": "electronic permittivity and Born charges", "method": {"name": "HSE06 perturbation theory, with the ions held, on the structure from r²SCAN+rVV10", "program": "dft", "known_error": "In our tests of HSE06 on 19 crystals without moments, the electronic permittivity was typically 2% from the measured one, and at worst 35% too low, but no tested crystal was molecular or hydrogen-bonded."}, "notes": ["The indices and the reflectance, at normal incidence, hold well below the gap and above the vibrations, and the polarisability is by Clausius and Mossotti's relation. A single permittivity is a mean over directions, and the single index and the reflectance follow from the mean electronic permittivity. The principal indices are listed lowest first, and the birefringence is their spread.", "Tensors have x along a and y in the plane of a and b, and a Born tensor is that of the atom at its site's listed position, with a row for each direction of the field. An element's sites are numbered in the structure's order.", "The structure's stability wasn't tested in HSE06.", "The values leave out spin–orbit coupling.", "The remaining notes are on the crystal's structure and ground state.", "The gap in r²SCAN+rVV10 is typically 20 to 30% too narrow, by our tests.", "With spin–orbit coupling a gap in r²SCAN+rVV10 is usually too narrow, so it needn't be nearer the real one than the gap without."], "caution": "Some of these results are doubtful; see the notes after them.", "values": {"electronic_permittivity": 2.62, "refractive_index": 1.62, "principal_refractive_indices": [1.605, 1.624, 1.628], "birefringence": 0.023, "reflectance_below_the_gap": 0.056, "electronic_polarisability_Å3_per_formula_unit": 16.0, "electronic_permittivity_tensor": [[2.59, -0.03, 0.01], [-0.03, 2.63, 0], [0.01, 0, 2.64]], "born_charges_e": [{"site": "Ba", "mean": 2.62, "tensor": [[2.5, -0.01, 0.01], [-0.01, 2.87, 0], [0, 0, 2.5]]}, {"site": "O1", "mean": -1.3, "tensor": [[-1.29, 0.02, -0.07], [-0.01, -1.05, -0.02], [-0.09, -0.1, -1.56]]}, {"site": "O2", "mean": -1.33, "tensor": [[-1.51, -0.03, 0.23], [-0.04, -1.04, -0.01], [0.27, 0.06, -1.44]]}, {"site": "O3", "mean": -1.35, "tensor": [[-1.44, 0.18, -0.19], [0.09, -1.0, 0.1], [-0.19, 0.17, -1.62]]}, {"site": "O4", "mean": -1.25, "tensor": [[-1.38, -0.14, 0.02], [-0.06, -1.12, 0.06], [-0.05, 0.01, -1.24]]}, {"site": "O5", "mean": -1.64, "tensor": [[-2.07, 0.06, -0.09], [0.03, -0.9, 0.04], [-0.06, 0.01, -1.94]]}, {"site": "H1", "mean": 0.49, "tensor": [[0.4, -0.02, -0.2], [0.04, 0.53, 0.24], [-0.18, 0.26, 0.55]]}, {"site": "H2", "mean": 0.51, "tensor": [[0.58, -0.38, 0.13], [-0.35, 0.6, -0.2], [0.13, -0.22, 0.34]]}, {"site": "H3", "mean": 0.49, "tensor": [[0.28, 0.15, 0], [0.2, 0.51, -0.17], [-0.03, -0.23, 0.67]]}, {"site": "H4", "mean": 0.75, "tensor": [[0.81, -0.02, 0.63], [-0.03, 0.27, -0.06], [0.62, -0.05, 1.17]]}, {"site": "H5", "mean": 0.8, "tensor": [[1.56, -0.03, -0.56], [-0.04, 0.23, 0.04], [-0.57, 0.04, 0.61]]}, {"site": "H6", "mean": 0.78, "tensor": [[0.53, 0, 0.54], [0, 0.25, -0.03], [0.5, -0.02, 1.55]]}, {"site": "H7", "mean": 0.68, "tensor": [[0.97, 0, -0.56], [-0.01, 0.3, -0.02], [-0.51, -0.05, 0.77]]}, {"site": "H8", "mean": 0.35, "tensor": [[0.49, -0.16, -0.05], [-0.18, 0.25, 0.08], [-0.06, 0.07, 0.31]]}, {"site": "H9", "mean": 0.52, "tensor": [[0.58, 0.3, 0.18], [0.28, 0.6, -0.02], [0.23, 0.07, 0.38]]}, {"site": "I", "mean": -1.12, "tensor": [[-1.02, 0.07, -0.02], [0.09, -1.3, -0.01], [-0.02, -0.01, -1.05]]}]}, "structure": {"cell": {"a": 6.23, "b": 8.002, "c": 8.017, "alpha": 90.59, "beta": 107.17, "gamma": 90.56}, "sites": [["Ba", "2i", 0.1742, 0.0402, 0.2804], ["O", "2i", 0.159, 0.8455, 0.571], ["O", "2i", 0.1859, 0.8377, 0.9948], ["O", "2i", 0.2118, 0.1741, 0.8356], ["O", "2i", 0.4423, 0.1636, 0.603], ["O", "2i", 0.4921, 0.1821, 0.1502], ["H", "2i", 0.1297, 0.7301, 0.5309], ["H", "2i", 0.1476, 0.2856, 0.8231], ["H", "2i", 0.1609, 0.7239, 0.0264], ["H", "2i", 0.297, 0.8395, 0.6757], ["H", "2i", 0.3156, 0.8293, 0.9426], ["H", "2i", 0.3226, 0.1723, 0.9574], ["H", "2i", 0.3596, 0.1678, 0.6916], ["H", "2i", 0.4712, 0.2998, 0.1698], ["H", "2i", 0.5035, 0.276, 0.6033], ["I", "2i", 0.1667, 0.4978, 0.2855]], "relaxed_in": "r²SCAN+rVV10", "starting_structure": "a measured one from the Crystallography Open Database"}, "ground_state": {"method": "r²SCAN+rVV10", "program": "dft", "energy_above_hull_meV_per_atom": 0, "magnetic_order": "none"}, "notes_on_the_results": {"notes": ["Those differ slightly, which adds to the error of any difference between the runs, and can by itself fail a check.", "The field's k-mesh was a little too coarse. So HSE06's response is corrected by two thirds of the change that r²SCAN shows from that mesh to a converged one, since HSE06's electronic permittivity changed by about that share in our tests. Uncorrected, the mean electronic permittivity is 2.61.", "Light that passes straight through the layers has indices of 1.609 and 1.625, which differ by 0.016."]}, "run_times": {"this_property": ["HSE06 single point (32 atoms, 8 k-points): 25 s on 16 vCPUs (Intel Xeon).", "HSE06 DFPT permittivity and Born charges with their ground state (32 atoms, 8 k-points): 12 min on 16 vCPUs (Intel Xeon).", "r²SCAN DFPT permittivity and Born charges with their ground state (32 atoms, 8 k-points): 44 s on 16 vCPUs (Intel Xeon).", "r²SCAN DFPT permittivity and Born charges with their ground state (32 atoms, 24 k-points, further k-points of its own for the field's response): 29 s on 16 vCPUs (AMD EPYC).", "Together these used 3.8 vCPU-hours."]}}